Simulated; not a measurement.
{"formula": "DyPt4In4", "space_group": "P6_3/mmc", "property": "plasma frequency and Fermi velocity", "method": {"name": "r²SCAN", "program": "Our DFT code and BoltzTraP2 26.3.1", "known_error": "In our tests on 28 metals, its plasma frequencies missed the measured ones by 13% in the median and were mostly too high, most of all in the magnets Fe and FeSn, at 1.7 and 2.6 times the measured."}, "notes": ["BoltzTraP2 interpolated the bands from 770 irreducible k-points. The sums over the Fermi surface are at 300 K, without spin–orbit coupling. The plasma frequency is Drude's, unscreened. All electrons are taken to have one mean free path λ, which isn't calculated. Correlations that make electrons heavier are left out.", "The remaining notes are on the crystal's structure and ground state.", "Dy is calculated as trivalent, with its 4f electrons held in the core, so their moment and levels are left out. Its PAW file is pslibrary's, regenerated with an added f projector that was set by agreement with VASP.", "The ground state's values with spin–orbit coupling are our DFT code's without it, plus the changes that VASP finds in r²SCAN, since our DFT code can't add it with our PAW files that hold 4f electrons in the core."], "structure": {"cell": {"a": 4.564, "c": 20.041}, "sites": [["Dy", "2c", "1/3", "2/3", 0.25], ["Pt", "4f", "1/3", "2/3", 0.0948], ["Pt", "4f", "1/3", "2/3", 0.6803], ["In", "4e", 0, 0, 0.1416], ["In", "4f", "1/3", "2/3", 0.5417]], "relaxed_in": "r²SCAN", "starting_structure": "a calculated one from the Materials Project"}, "values": {"plasma_frequency_eV": 5.05, "rms_fermi_velocity_1e5_m_per_s": 7.35, "resistivity_times_mean_free_path_1e-16_ohm_m2": 15.1, "lowest_plasma_frequency_eV": 2.52, "highest_plasma_frequency_eV": 5.92, "resistivity_times_mean_free_path_along_best_axis_1e-16_ohm_m2": 11.2, "resistivity_times_mean_free_path_along_worst_axis_1e-16_ohm_m2": 51.0}, "ground_state": {"method": "r²SCAN", "program": "our DFT code", "energy_above_hull_meV_per_atom": 0, "magnetic_order_without_4f_moments": "none"}, "notes_on_the_results": {"notes": ["The plasma frequency is 5.92 eV in the ab plane and 2.52 along c, with a root mean square of 5.05. On their own k-mesh, these sums have 0.36 states per eV and atom at the Fermi level.", "The resistivity times λ is 11.2 × 10⁻¹⁶ Ω m² in the ab plane and 51.0 along c, with a harmonic mean of 15.1."]}, "run_times": {"this_property": ["Our DFT code, r²SCAN single point with band energies, 9 runs (18 atoms, 162 k-points): from 15 s (bands at 28 k-points) to 2.0 min (bands at 320 k-points) on 16 vCPUs, summing to 7.8 min.", "BoltzTraP2, band interpolation and Boltzmann transport, 5 runs (18 atoms, 10 bands): from 7 s (132 irreducible k-points) to 15 s (770 irreducible k-points) on 4 vCPUs (AMD EPYC), summing to 49 s.", "Together these used 2.1 vCPU-hours."]}}